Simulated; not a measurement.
{"formula": "NbIrSi", "space_group": "Pnma", "property": "Seebeck coefficient against doping and temperature", "of": {"carriers": "electrons"}, "method": {"name": "Boltzmann equation at a constant relaxation time, on r²SCAN's bands with spin–orbit coupling", "program": "The DFT code and BoltzTraP2 26.3.1", "known_error": "In our tests on six undoped semimetals at 300 K, it had the wrong sign in four, and missed the measured coefficients by 9 to 177 μV/K. In later tests with the DFT code on ScAs and WSi₂, whose bands overlap by over 1 eV, it had the right signs, and missed their small coefficients by up to 7 μV/K. Our only test on a doped crystal whose bands overlap by over 0.1 eV in r²SCAN was Cu₃SbSe₄, which is really a semiconductor, and there it missed measured coefficients by up to 340 μV/K."}, "notes": ["BoltzTraP2 interpolated the bands from 758 k-points that symmetry leaves distinct, and misses further points near the edges by about 3 meV.", "Each mass is that of one parabolic band with as many electrons and the same conductivity or Seebeck coefficient. Those are of the electrons alone, and count the undoped crystal's own among them.", "The values without an axis are for grains of all orientations side by side.", "While one sign of carrier conducts, the coefficient depends on how the relaxation time changes with energy, and not on its length. The second set of values has scattering in proportion to the density of states, which in doped crystals missed measurements by more, nearly always falling short, and sometimes had the wrong sign. Among undoped semimetals it had the measured sign in CoSi, NbP, NbAs, TaAs and ScAs, but on r²SCAN's bands not in Fe₂VAl.", "Doping only moves the Fermi level in the static crystal's bands, which is crude at 10²¹ per cm³. Phonon drag and polarons are left out, and whether the crystal can be so doped or so heated isn't calculated."], "caution": "Some of these results are doubtful; see the notes after them.", "values": {"net_doping_per_cm3": [1e+18, 1e+19, 1e+20, 1e+21], "seebeck_coefficient_microvolt_per_K": {"300 K": [0, 0, 0, 1], "600 K": [-2, -2, -2, -7], "900 K": [-4, -4, -5, -12]}, "seebeck_coefficient_with_scattering_by_density_of_states_microvolt_per_K": {"300 K": [3, 3, 5, 11], "600 K": [1, 1, 3, 16], "900 K": [1, 1, 2, 14]}, "seebeck_coefficient_by_axis_microvolt_per_K": {"a": {"300 K": [-5, -4, -3, 4], "600 K": [-7, -6, -6, -1], "900 K": [-6, -6, -5, -4]}, "b": {"300 K": [-3, -3, -3, -7], "600 K": [-7, -8, -8, -16], "900 K": [-10, -10, -11, -22]}, "c": {"300 K": [11, 11, 11, 9], "600 K": [14, 13, 13, 4], "900 K": [10, 10, 9, -2]}}, "conductivity_over_relaxation_time_1e18_per_ohm_m_s": {"300 K": [59, 59, 59, 58], "600 K": [59, 59, 59, 60], "900 K": [61, 61, 61, 62]}, "conductivity_over_relaxation_time_by_axis_1e18_per_ohm_m_s": {"a": {"300 K": [62, 62, 62, 61], "600 K": [59, 59, 60, 60], "900 K": [59, 59, 59, 60]}, "b": {"300 K": [74, 74, 74, 77], "600 K": [75, 75, 76, 79], "900 K": [79, 79, 79, 83]}, "c": {"300 K": [42, 42, 42, 37], "600 K": [42, 42, 42, 40], "900 K": [44, 44, 44, 43]}}, "undoped_seebeck_coefficient_microvolt_per_K": {"300 K": 0, "600 K": -2, "900 K": -4}, "undoped_seebeck_coefficient_with_scattering_by_density_of_states_microvolt_per_K": {"300 K": 3, "600 K": 1, "900 K": 1}, "undoped_seebeck_coefficient_by_axis_microvolt_per_K": {"a": {"300 K": -5, "600 K": -7, "900 K": -6}, "b": {"300 K": -3, "600 K": -7, "900 K": -10}, "c": {"300 K": 11, "600 K": 14, "900 K": 10}}, "undoped_conductivity_over_relaxation_time_1e18_per_ohm_m_s": {"300 K": 59, "600 K": 59, "900 K": 61}, "undoped_conductivity_over_relaxation_time_by_axis_1e18_per_ohm_m_s": {"a": {"300 K": 62, "600 K": 59, "900 K": 59}, "b": {"300 K": 74, "600 K": 75, "900 K": 79}, "c": {"300 K": 42, "600 K": 42, "900 K": 44}}, "undoped_carriers_of_each_sign_per_cm3": {"300 K": 6.7e+20, "600 K": 8e+20, "900 K": 1.1e+21}, "fermi_level_above_the_conduction_band_bottom_eV": {"300 K": [0.19, 0.19, 0.2, 0.27], "600 K": [0.19, 0.19, 0.2, 0.26], "900 K": [0.19, 0.19, 0.2, 0.25]}, "conductivity_mass_in_electron_masses": {"300 K": [0.56, 0.56, 0.58, 0.77], "600 K": [0.69, 0.69, 0.7, 0.89], "900 K": [0.9, 0.9, 0.91, 1.1]}, "seebeck_mass_in_electron_masses": {"300 K": [1.0, 1.0, 1.0, 0.97], "600 K": [1.1, 1.1, 1.1, 1.1], "900 K": [1.2, 1.2, 1.2, 1.3]}, "highest_power_factor_over_relaxation_time_1e10_W_per_m_K2_s": {"300 K": 0.00097, "600 K": 0.26, "900 K": 0.82}, "doping_at_that_power_factor_per_cm3": {"300 K": 1e+17, "600 K": 1e+21, "900 K": 1e+21}, "seebeck_coefficient_at_that_power_factor_microvolt_per_K": {"300 K": 0, "600 K": -7, "900 K": -12}, "overlap_of_these_bands_eV": 0.37}, "structure": {"cell": {"a": 6.437, "b": 3.788, "c": 7.283}, "sites": [["Nb", "4c", 0.0237, 0.25, 0.1719], ["Ir", "4c", 0.1453, 0.25, 0.564], ["Si", "4c", 0.2703, 0.25, 0.8757]], "relaxed_in": "r²SCAN", "starting_structure": "a measured one from the Crystallography Open Database"}, "ground_state": {"method": "r²SCAN", "program": "dft", "energy_above_hull_meV_per_atom": 0, "magnetic_order": "none"}, "notes_on_the_results": {"notes": ["The undoped crystal's own electrons and holes change the coefficient by 10 μV/K or more up to 10²¹ per cm³ at 300 K, up to 10²¹ at 600 K and up to 10²¹ at 900 K, and the second set's often at heavier doping and lower temperature too. Those values, of which some even have their sign reversed, hang on the overlap, and on giving electrons and holes the same relaxation time. HSE06 gives these bands no gap.", "The bands have an overlap of 0.37 eV, against an overlap of 0.45 eV without spin–orbit coupling. A narrow gap or an overlap can change much with the method, and these results with it.", "Within 0.3 eV of their bottom, the conduction bands have minima at a point near k = (0.32, 0.01, 0.48) (2 valleys, shared by 2 bands) and at a point near k = (0.2, 0, 0.33) (4 valleys, 0.01 eV higher). Here k is in the reciprocal axes of the conventional cell. Valleys with a barrier of under 15 meV between them count as one.", "If the real crystal has a gap, even HSE06 may leave it too narrow or closed, since the structure was relaxed without one, which can move the bonds that set it.", "The undoped values hang on the overlap, and the coefficient above all on the assumption that electrons and holes have the same relaxation time. At 600 and 900 K the two sets disagree even in its sign, so the bands alone don't settle it.", "The highest power factor is sought among the dopings of 10¹⁷ to 10²¹ per cm³ that give the coefficient the carriers' own sign, and leave the Fermi level within 0.5 eV of the overlap. At 300, 600 and 900 K it is still rising at one of those limits. At 300, 600 and 900 K its coefficient is under 100 μV/K in size, so the carriers' own conduction of heat would leave a poor thermoelectric."]}, "run_times": {"this_property": ["r²SCAN+SOC single point with band energies, 5 runs (12 atoms, 320 k-points): from 27 s (bands at 52 k-points) to 66 s (bands at 228 k-points) on 16 vCPUs (AMD EPYC), summing to 4.0 min.", "BoltzTraP2, band interpolation and Boltzmann transport (12 atoms, 14 bands, 758 irreducible k-points): 22 s on 4 vCPUs (Intel Xeon).", "BoltzTraP2, band interpolation and search for valleys (12 atoms, 14 bands, 758 irreducible k-points): 16 s on 4 vCPUs (Intel Xeon).", "Together these used 66 vCPU-minutes."]}}